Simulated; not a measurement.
{"property": "core-level binding energies and their shifts (XPS)", "surface": "AlN(0001), with three F for every four top Al atoms", "species": "SiMe3Cl (chlorotrimethylsilane), adsorbed whole. Its Cl is bonded to 1 Al of the surface; 2 of its C are each bonded to 1 Al of the surface. Within the slab 6 Al–F bonds opened.", "structure_from": "r²SCAN+rVV10 in our DFT code relaxed it, after a search with a learned potential. It's the lowest structure found in which the adsorbate stays whole, but the search also met a lower product of a reaction. In that functional it lies at -1.86 eV from the clean slab and the free adsorbate.", "series": ["Core levels after adsorption of SiMe3Cl on F-ended (0001) faces of semiconductors, changing the compound", "Core levels after adsorption of SiMe3Cl on AlN(0001), changing how the surface is ended"], "slab": "The slab was cut from the bulk crystal, with 4 bilayers, and H on three in four of the back's N atoms, which fills its bands. The lowest 2 bilayers and those H are held. The top's arrangement is the lowest in DFT of several that annealing with the learned potential PET-MAD-S proposed. Here its cell has 48 N, 48 Al, 18 H, 9 F, Si, 3 C and Cl in all, on 1.00 nm², which makes 1.00 of the added species per nm². The slab is undoped, so the field of the crystal's spontaneous polarisation isn't screened by carriers. Its lowest empty level lies at its back, which narrows its gap and can take an adsorbate's electron. In the pattern that was calculated for this cell, two F in three lean into uneven bridges.", "definition": "A binding energy is the energy that takes one electron out of that atom's core shell, with the other electrons relaxed and the nuclei held, as in the main line of an X-ray photoelectron spectrum (XPS). It counts from the clean face's vacuum level, with the substrate's own lines held where they are on the clean face, as spectra are aligned in practice. A measured spectrum counts from the sample's Fermi level, and so lies several eV lower, so it's the distances between the lines here, the substrate's included, that compare with one. A shift is this line less the other, so that a positive one is a higher binding energy. Its initial-state part is the change in the depth of the shell's Kohn–Sham level without a hole, and its final-state part is the rest, which is negative where the hole is better screened. Satellites, multiplets and vibrations are left out.", "method": "Plane-wave PAW DFT in VASP 6.6.1, in r²SCAN, HSE06 and PBEsol, all on that one structure, with a cutoff of 450 eV, real-space projectors, Gaussian smearing of 0.05 eV, the Γ point, and the Coulomb kernel cut off across the vacuum. The PAW files are N_GW, Al_GW, H, F, Si_GW, C and Cl_GW. Each energy is the difference of two self-consistent total energies, with and without the hole (ΔSCF). The hole is spherical and has no spin, and the rest of the core is frozen. The runs have no spin. The electron leaves the slab. Our own classical correction turns the thin slab, with a hole in every cell, into a thick solid with one hole. It treats the hole as a charge in a layered dielectric (after Komsa and Pasquarello, Phys. Rev. Lett. 110, 095505, 2013), whose permittivity is the slab's own answer to a field in r²SCAN. With a hole the bands' fillings are held, with few or no empty bands, so VASP's warnings of too few bands and of their order are expected. The energy is minimised until a step gains under 3 meV, or for at most 16 steps (twice, if those still gain over 30), in PBEsol from the ground state's orbitals, and then in each other functional from the last one's. That aims at the state which grows out of the ground state, though where the hole pulls an empty level down, electrons can drift into it. Charges are Bader's, from critic2, and count the hole's own. They're only a rough guide to a shift, since a hole makes its atom's basin swell, and the border between two atoms of one element moves easily. So a species' gain of Bader electrons overstates what the hole draws from the slab, most of all where its atom is bonded to the surface. A bond here is a distance within about 0.4 Å of the sum of two covalent radii.", "scale": "The calculation gives only differences, so each functional is made to match one measured line of each element, which no shift depends on: Si 2p3/2 at 107.1 eV in SiH4 gas (our estimate from the 107.3 eV that Ozaki et al., 2016 give for Si 2p, which we take for the doublet's centre); Cl 2p3/2 at 207.39 eV in HCl gas (as given by Beach, 1985); C 1s at 290.84 eV in CH4 gas (as given by Wang and Chong, 2025); Al 2p3/2 at 72.7 eV from the Fermi level in aluminium (as given by Preobrajenski et al., 2021), with HSE06 made to match r²SCAN on AlCl3 gas instead; F 1s at 694.31 eV in HF gas (as given by Beach, 1985); N 1s at 405.52 eV in NH3 gas (as given by Jana and Herbert, 2023). ", "known_errors": "Our lab check was on OH, water and small molecules on oxides, half of them on TiO₂. r²SCAN missed 14 measured shifts between two lines of one element in one sample by 0.30 eV on average, or 11% of their mean size (HSE06 by 0.31 eV and PBEsol by 0.29 eV), and by 1.1 at most, and had the right sign in 14 of the 14 of 0.2 eV or more. It missed 4 distances between lines of unlike elements by 0.34 eV on average, or 0.16% (HSE06 by 0.26 eV and PBEsol by 0.53 eV), and by 0.5 at most. That met our own marks. It had no case like this one, with such a species on this sort of substrate, so these values' errors may be larger. The scale of Al is set in a metallic crystal, and carries over to other materials less well. On such scales r²SCAN's binding energies of gases were off from measurements by -0.1 to +0.1 eV for Sn, -1.2 to -0.3 eV for Ti, -1.1 to -0.3 eV for Cr, +0.3 to +0.4 eV for Fe and +0.2 to +0.9 eV for Co (at most 0.3%), and no other element was tested. A distance between such a line and another element's has that error too, and shifts between like compounds should be surer. On the molecules by which we chose the PAW files, r²SCAN's shifts differed on average from those of all-electron PySCF, whose whole core relaxes, by 0.18 eV for Si (7%; 6 molecules; 0.11 eV in the final-state part alone), 0.09 eV for Cl (3%; 7 molecules; 0.03 eV in the final-state part alone), 0.05 eV for C (1%; 10 molecules; 0.03 eV in the final-state part alone), 0.15 eV for Al (6%; 6 molecules; 0.09 eV in the final-state part alone), 0.03 eV for F (3%; 8 molecules; 0.01 eV in the final-state part alone) and 0.04 eV for N (1%; 8 molecules; 0.02 eV in the final-state part alone). In tests on a few insulators and semiconductors, a line moved by 0.03 eV on average and 0.16 at most with the holes twice as far apart, at the same coverage (21 holes, in PBEsol); by 0.03 eV on average and 0.10 at most with a thicker slab (9 holes, in PBEsol); by 0.01 eV on average and 0.08 at most with a finer k-mesh (15 holes, in PBEsol); by 0.03 eV on average and 0.13 at most with a cutoff of 600 eV and exact projectors (9 holes, in r²SCAN). Between our thin slabs of one compound, the distance of the substrate's own lines from each other varies by up to about 0.4 eV (0.7 in SrTiO₃). No shift of a surface species from a free molecule was checked against measurements, and such a one also has the error of the face's vacuum level. The lines are for this coverage, and include the field of the species in the other cells. In three PBEsol tests outside metals, a quarter of the coverage moved a line by 0.14 to 0.37 eV, or 14 to 27% of the species' change to the vacuum level. A line also depends on its structure: bonds 0.02 Å shorter moved one molecule's Hf 4f by 0.22 eV.", "substrate": {"about": "Its own lines are of a hole on one atom near the clean slab's middle, which is only 5 Å under its outermost atoms, moved by their initial-state shifts to the mean of that element's atoms there.", "doubt": "This polar slab has a field of its own, which tilted the inner levels by about 0.38 eV a bilayer in a PBEsol test of one ending. That lowers the top's lines against the substrate's own by roughly 0.55 eV, which isn't taken out, and can be most of a shift.", "binding_energy_eV": {"Al 2p3/2": {"r²SCAN": 80.04, "HSE06": 80.06, "PBEsol": 79.88}, "N 1s": {"r²SCAN": 403.33, "HSE06": 403.48, "PBEsol": 403.47}}, "standard_deviation_of_those_atoms'_levels_in_r²SCAN_eV": {"Al": 0.25, "N": 0.09}, "electronic_permittivity_in_the_slab's_middle_in_r²SCAN": 4.3, "change_of_the_vacuum_level_from_the_clean_face's_in_r²SCAN_eV": -0.44}, "lines": [{"line": "Si 2p3/2", "atom": "Si1", "which_is": "Si in SiMe3Cl, bonded to 3 C and Cl", "atoms_like_it_with_itself": 1, "bond_lengths_ang": {"C": [1.84, 1.87, 1.87], "Cl": [2.15]}, "height_over_the_clean_face's_outermost_heavy_atom_ang": 1.2, "binding_energy_eV": {"r²SCAN": 108.01, "HSE06": 108.08, "PBEsol": 107.93}, "shifts": [{"from": "free SiMe3Cl's Si bonded to 3 C and Cl", "eV": {"r²SCAN": 1.09, "HSE06": 1.14, "PBEsol": 1.04}, "initial-state_part_in_r²SCAN_eV": 2.3, "final-state_part_in_r²SCAN_eV": -1.21}], "in_r²SCAN": {"bader_charge_without_and_with_the_hole_e": [2.79, 1.8], "species'_gain_of_bader_electrons_with_the_hole": 0.16, "correction_for_the_hole's_images_already_included_eV": 3.56}}, {"line": "Cl 2p3/2", "atom": "Cl2", "which_is": "Cl in SiMe3Cl, bonded to Si, and to Al of the surface", "atoms_like_it_with_itself": 1, "bond_lengths_ang": {"Si": [2.15], "surface Al": [2.33]}, "height_over_the_clean_face's_outermost_heavy_atom_ang": 0.5, "binding_energy_eV": {"r²SCAN": 206.65, "HSE06": 206.66, "PBEsol": 206.59}, "shifts": [{"from": "free SiMe3Cl's Cl bonded to Si", "eV": {"r²SCAN": 1.33, "HSE06": 1.36, "PBEsol": 1.27}, "initial-state_part_in_r²SCAN_eV": 2.74, "final-state_part_in_r²SCAN_eV": -1.41}], "in_r²SCAN": {"bader_charge_without_and_with_the_hole_e": [-0.76, -0.04], "species'_gain_of_bader_electrons_with_the_hole": 0.16, "correction_for_the_hole's_images_already_included_eV": 3.43}}, {"line": "C 1s", "atom": "C3", "which_is": "C in SiMe3Cl, bonded to 3 H and Si, and to Al of the surface", "atoms_like_it_with_itself": 2, "bond_lengths_ang": {"H": [1.1, 1.11, 1.11], "Si": [1.87], "surface Al": [2.35]}, "height_over_the_clean_face's_outermost_heavy_atom_ang": 0.5, "binding_energy_eV": {"r²SCAN": 290.8, "HSE06": 290.86, "PBEsol": 290.8}, "shifts": [{"from": "free SiMe3Cl's C bonded to 3 H and Si", "eV": {"r²SCAN": 0.65, "HSE06": 0.69, "PBEsol": 0.6}, "initial-state_part_in_r²SCAN_eV": 2.16, "final-state_part_in_r²SCAN_eV": -1.51}], "in_r²SCAN": {"bader_charge_without_and_with_the_hole_e": [-1.09, -1.58], "species'_gain_of_bader_electrons_with_the_hole": 0.16, "correction_for_the_hole's_images_already_included_eV": 3.43}}, {"line": "C 1s", "atom": "C4", "which_is": "C in SiMe3Cl, bonded to 3 H and Si", "atoms_like_it_with_itself": 1, "bond_lengths_ang": {"H": [1.09, 1.09, 1.09], "Si": [1.84]}, "height_over_the_clean_face's_outermost_heavy_atom_ang": 3.1, "binding_energy_eV": {"r²SCAN": 290.73, "HSE06": 290.77, "PBEsol": 290.79}, "shifts": [{"from": "free SiMe3Cl's C bonded to 3 H and Si", "eV": {"r²SCAN": 0.59, "HSE06": 0.61, "PBEsol": 0.6}, "initial-state_part_in_r²SCAN_eV": 1.55, "final-state_part_in_r²SCAN_eV": -0.96}], "in_r²SCAN": {"bader_charge_without_and_with_the_hole_e": [-0.86, -1.44], "species'_gain_of_bader_electrons_with_the_hole": 0.13, "correction_for_the_hole's_images_already_included_eV": 3.88}}, {"line": "Al 2p3/2", "atom": "Al5", "which_is": "surface Al bonded to 3 N, and to Cl of the species", "atoms_like_it_with_itself": 1, "bond_lengths_ang": {"N": [1.85, 1.85, 1.9], "species Cl": [2.33]}, "height_over_the_clean_face's_outermost_heavy_atom_ang": -1.8, "binding_energy_eV": {"r²SCAN": 80.52, "HSE06": 80.54, "PBEsol": 80.31}, "shifts": [{"from": "the substrate's own line", "eV": {"r²SCAN": 0.48, "HSE06": 0.48, "PBEsol": 0.43}, "initial-state_part_in_r²SCAN_eV": 0.4, "final-state_part_in_r²SCAN_eV": 0.08}], "in_r²SCAN": {"bader_charge_without_and_with_the_hole_e": [2.39, 2.62], "correction_for_the_hole's_images_already_included_eV": 3.14}}, {"line": "F 1s", "atom": "F6", "which_is": "surface F bonded to Al", "atoms_like_it_with_itself": 3, "bond_lengths_ang": {"Al": [1.66]}, "height_over_the_clean_face's_outermost_heavy_atom_ang": -0.1, "binding_energy_eV": {"r²SCAN": 690.19, "HSE06": 690.11, "PBEsol": 690.18}, "in_r²SCAN": {"bader_charge_without_and_with_the_hole_e": [-0.85, -0.01], "range_of_the_like_atoms'_initial-state_shifts_from_this_one_eV": [-0.11, 0.03], "correction_for_the_hole's_images_already_included_eV": 3.28}}, {"line": "F 1s", "atom": "F7", "which_is": "surface F bonded to Al", "atoms_like_it_with_itself": 3, "bond_lengths_ang": {"Al": [1.67]}, "height_over_the_clean_face's_outermost_heavy_atom_ang": -0.1, "binding_energy_eV": {"r²SCAN": 690.46, "HSE06": 690.39, "PBEsol": 690.45}, "in_r²SCAN": {"bader_charge_without_and_with_the_hole_e": [-0.85, -0.02], "range_of_the_like_atoms'_initial-state_shifts_from_this_one_eV": [0.0, 0.26], "correction_for_the_hole's_images_already_included_eV": 3.28}}, {"line": "Al 2p3/2", "atom": "Al8", "which_is": "surface Al bonded to 3 N, and to C of the species", "atoms_like_it_with_itself": 2, "bond_lengths_ang": {"N": [1.84, 1.85, 1.89], "species C": [2.35]}, "height_over_the_clean_face's_outermost_heavy_atom_ang": -1.8, "binding_energy_eV": {"r²SCAN": 80.73, "HSE06": 80.77, "PBEsol": 80.51}, "shifts": [{"from": "the substrate's own line", "eV": {"r²SCAN": 0.69, "HSE06": 0.71, "PBEsol": 0.63}, "initial-state_part_in_r²SCAN_eV": 0.58, "final-state_part_in_r²SCAN_eV": 0.11}], "in_r²SCAN": {"bader_charge_without_and_with_the_hole_e": [2.4, 2.6], "correction_for_the_hole's_images_already_included_eV": 3.14}}, {"line": "Al 2p3/2", "atom": "Al9", "which_is": "surface Al bonded to F and 3 N", "atoms_like_it_with_itself": 3, "bond_lengths_ang": {"F": [1.67], "N": [1.88, 1.9, 1.91]}, "height_over_the_clean_face's_outermost_heavy_atom_ang": -1.7, "binding_energy_eV": {"r²SCAN": 79.73, "HSE06": 79.74, "PBEsol": 79.56}, "shifts": [{"from": "the substrate's own line", "eV": {"r²SCAN": -0.31, "HSE06": -0.32, "PBEsol": -0.32}, "initial-state_part_in_r²SCAN_eV": -0.69, "final-state_part_in_r²SCAN_eV": 0.38}], "in_r²SCAN": {"bader_charge_without_and_with_the_hole_e": [2.43, 2.79], "range_of_the_like_atoms'_initial-state_shifts_from_this_one_eV": [0.0, 0.1], "correction_for_the_hole's_images_already_included_eV": 3.12}}], "agreement_of_the_functionals": {"shifts_whose_sign_they_agree_on": 7, "shifts_whose_sign_they_disagree_on": 0, "their_mean_span": "0.06 eV, or 8% of the shifts' mean size"}, "clean_face's_top_atoms'_binding_energies_in_r²SCAN_eV": ["F bonded to Al, 0.0 Å deep: 690.78", "Al bonded to 3 N and 2 F, 1.7 Å deep: 81.33", "F bonded to 2 Al, 0.5 Å deep: 692.13", "Al bonded to F and 3 N, 1.7 Å deep: 80.08", "Al bonded to F and 3 N, 1.8 Å deep: 80.69"], "structure": {"about": "In Å, with z along the outward normal. The atoms with lines are numbered, and the rest of the species and the slab's nearest atoms follow.", "cell_ang": [[10.752, 0.0, 0.0], [-5.376, 9.311, 0.0], [0.0, 0.0, 25.0]], "atoms": ["Si1 0.00 0.00 0.00", "Cl2 -2.03 0.00 -0.69", "C3 0.76 -1.55 -0.71", "C4 -0.16 0.00 1.83", "Al5 -1.95 0.00 -3.02", "F6 -4.61 4.78 -1.29", "F7 -1.79 -3.01 -1.31", "Al8 0.81 1.60 -3.06", "Al9 -1.92 -3.11 -2.96", "H 0.83 0.00 2.28", "H -0.70 0.89 2.17", "H -0.70 -0.89 2.17", "C 0.76 1.55 -0.71", "H 1.10 2.24 0.08", "H 1.73 1.36 -1.19", "H 0.01 2.22 -1.17", "H 1.73 -1.36 -1.19", "H 1.11 -2.24 0.07", "H 0.01 -2.22 -1.17", "Al -4.59 4.64 -2.94", "N -0.11 3.10 -3.59", "N -2.80 -1.55 -3.58", "N -2.80 1.55 -3.58", "N 2.57 1.55 -3.59", "N -2.80 -4.65 -3.58", "N -0.11 0.00 -3.48", "N -0.11 -3.10 -3.59", "F -1.79 3.00 -1.31", "F 3.26 0.00 -1.32", "Al 0.81 -1.60 -3.06", "F 3.36 -3.01 -1.29", "F 3.37 3.01 -1.29", "F 0.77 4.53 -1.30", "N 2.57 -1.55 -3.59", "Al -1.92 3.11 -2.97", "Al 3.48 0.00 -2.98", "N -2.80 4.65 -3.58", "N -5.49 3.11 -3.58", "Al 2.58 1.56 -5.46", "F -4.54 1.53 -1.29", "F -4.54 -1.52 -1.29", "N 0.78 1.55 -6.06", "Al -0.12 3.11 -5.47"]}, "run_times": ["the ground state of a slab in VASP, in PBEsol and then r²SCAN and then HSE06, with its answer to a field (128 atoms): 533 s on 16 vCPUs (Intel Xeon).", "a core hole of a slab in VASP, in PBEsol and then r²SCAN and then HSE06, 9 runs (128 atoms): 347 to 675 s each on 16 vCPUs (AMD EPYC, Intel Xeon)."]}